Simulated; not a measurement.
{"formula": "NiPdPtGa", "space_group": "F-43m", "property": "relaxed structure and formation energy", "method": {"name": "r²SCAN", "program": "our DFT code", "known_error": "On magnetic metals in our tests, it missed measured formation enthalpies by 0.08 eV per atom and volumes by 2% on average. Its competing phases and elements may have used any of our builds. Put on one zero, their energies agreed within 0.13 meV per atom in nine of ten, but about one magnetic run in fifty ended in another state."}, "notes": ["A learned potential took the relaxation's first steps, and DFT finished it. No distortion of lower symmetry was looked for, except any that an order of spins or orbitals brings, so the crystal may be unstable against one.", "The values with spin–orbit coupling rest on a further run, with no atom moved and the spins started along c. All the others leave it out. In our tests on six compounds, our DFT code and VASP differed by 0.01 eV per atom on average in the coupling's effect on the formation energy.", "The hull is built from a list of measured and predicted phases of these elements, in the same method. Most of those were relaxed by a learned potential and then loosely by DFT, which in a few left the potential's cell as it was.", "In our tests the cohesive energies of 22 transition metals missed by 0.4 eV per atom on average, and a compound carries its elements' errors in proportion.", "The states at the Fermi level are averaged over about 0.1 eV.", "Our list of phases has no other structure of this formula, so none was compared."], "caution": "Some of these results are doubtful; see the notes after them.", "values": {"formation_energy_eV_per_atom": -0.412, "energy_above_hull_meV_per_atom": 69, "cohesive_energy_eV_per_atom": 4.73, "band_gap_eV": 0.0, "states_at_fermi_level_per_eV_per_atom": 0.6, "unenhanced_sommerfeld_coefficient_mJ_per_K2_per_mol_of_atoms": 1.42, "density_g_per_cm3": 13.12, "volume_Å3_per_atom": 13.6, "magnetic_order": "antiferromagnetic", "kind_of_order_is_decided_in_this_method": true, "net_moment_μB_per_formula_unit": 0.0, "formation_energy_with_spin_orbit_eV_per_atom": -0.4, "band_gap_with_spin_orbit_eV": 0.0, "states_at_fermi_level_with_spin_orbit_per_eV_per_atom": 0.58, "dimensions_of_bonding": 3, "is_polar": false, "nearest_neighbours_Å": {"Ni–Pd": 2.6, "Ni–Pt": 2.6, "Pd–Ga": 2.6}, "neighbours": {"Ni": "4 Pd at 2.60 Å, 4 Pt at 2.60 Å and 6 Ga at 3.01 Å", "Pd": "4 Ni at 2.60 Å, 4 Ga at 2.60 Å and 6 Pt at 3.01 Å", "Pt": "4 Ni at 2.60 Å, 4 Ga at 2.60 Å and 6 Pd at 3.01 Å", "Ga": "4 Pd at 2.60 Å, 4 Pt at 2.60 Å and 6 Ni at 3.01 Å"}, "lowest_mixture_of_other_formulas": [{"formula": "PdPtGa", "space_group": "Pnma", "share_of_atoms": 0.45, "formation_energy_eV_per_atom": -0.641, "structure_is_from": "Alexandria"}, {"formula": "Ni3Pt", "space_group": "Pm-3m", "share_of_atoms": 0.2, "formation_energy_eV_per_atom": -0.09, "structure_is_from": "the Materials Project"}, {"formula": "Ni2PtGa", "space_group": "P4/mmm", "share_of_atoms": 0.2, "formation_energy_eV_per_atom": -0.391, "structure_is_from": "the Materials Project"}, {"formula": "Pd2Ga", "space_group": "Pnma", "share_of_atoms": 0.15, "formation_energy_eV_per_atom": -0.645, "structure_is_from": "the Materials Project"}], "energy_above_that_mixture_meV_per_atom": 69}, "structure": {"cell": {"a": 6.015}, "sites": [["Ni", "4a", 0, 0, 0], ["Pd", "4c", 0.25, 0.25, 0.25], ["Pt", "4d", 0.75, 0.75, 0.75], ["Ga", "4b", 0.5, 0.5, 0.5]], "relaxed_in": "r²SCAN", "before_relaxation": {"source": "a calculated one from the Alexandria database", "space_group": "F-43m", "cell": {"a": 6.077}, "sites": [["Ni", "4a", 0, 0, 0], ["Pd", "4c", 0.25, 0.25, 0.25], ["Pt", "4d", 0.75, 0.75, 0.75], ["Ga", "4b", 0.5, 0.5, 0.5]]}}, "notes_on_the_results": {"notes": ["The formation energy is relative to ferromagnetic fcc Ni, fcc Pd (ferromagnetic in r²SCAN, unlike the real metal; the moments lower that metal by about 10 meV per Pd atom), fcc Pt and α-Ga.", "DFT often gives a metal weak moments that the real one lacks, so this one's may not be real."]}, "run_times": {"relaxation_and_ground_state": ["The learned potential PET-OMat, first guess at the structure, which DFT may not use (4 atoms): 8 s on 4 vCPUs (Intel Xeon).", "Our DFT code, r²SCAN single point, 9 runs: from 5 s (4 atoms, 8×8×8 k-mesh, light settings) to 46 s (16 atoms, 128 k-points, spin-polarised, light settings) on 4 vCPUs (Intel Xeon), summing to 2.4 min.", "Our DFT code, r²SCAN single point (8 atoms, 2,048 k-points, spin-polarised): 33 s on 16 vCPUs (Intel Xeon).", "Our DFT code, r²SCAN relaxation (4 atoms, 9×9×9 k-mesh, spin-polarised, 4 steps): 15 s on 4 vCPUs (Intel Xeon).", "Our DFT code, r²SCAN relaxation, 2 runs (spin-polarised): 12 s (4 atoms, 16×16×16 k-mesh, 4 steps) and 43 s (8 atoms, 2,048 k-points, 5 steps) on 16 vCPUs (Intel Xeon).", "Our DFT code, r²SCAN single point with band energies (8 atoms, 2,048 k-points, bands at 213 k-points, spin-polarised): 40 s on 16 vCPUs (Intel Xeon).", "Our DFT code, r²SCAN single point with density of states (8 atoms, 196 k-points, 1,568-point k-mesh for the density of states, spin-polarised): 12 s on 16 vCPUs (Intel Xeon).", "Our DFT code, r²SCAN+SOC single point with density of states (8 atoms, 196 k-points, 1,568-point k-mesh for the density of states): 1.7 min on 16 vCPUs (Intel Xeon).", "Together these used 75 vCPU-minutes."]}}